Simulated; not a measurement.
{"formula": "CsIrV2O8", "space_group": "P-3", "property": "magnetic ground state among collinear orders", "method": {"name": "r²SCAN", "program": "The DFT code, and the DFT code for spin–orbit coupling, in r²SCAN's locally collinear form", "known_error": "On oxides and halides that come out as metals without a U in our tests, it told rightly whether a magnet has a net moment or is an antiferromagnet in 25 of 44, and gave moments to 32 of 38 that have no magnetic order. Its competing phases and elements may have used any of our builds. Put on one zero, their energies agreed within 0.13 meV per atom in nine of ten, but about one magnetic run in fifty ended in another state."}, "notes": ["The moments are spins alone, and a site's is that within a sphere whose radius is about 0.4 of its atom's shortest bond. That holds only a third to three quarters of a 4d or 5d ion's spin.", "A label such as O1 counts that element's sites, in the structure's order.", "The values with spin–orbit coupling rest on a further run, with no atom moved and the spins started along c. All the others leave it out.", "Without a U, r²SCAN can turn an insulating oxide or halide with moments into a metal.", "The magnetic orders were compared without spin–orbit coupling, which is strong on Ir, and can change which is lowest.", "r²SCAN can give a metal moments that are too large, or that the real one lacks, and can choose the wrong order."], "caution": "Some of these results are doubtful; see the notes after them.", "values": {"magnetic_order": "ferromagnetic", "kind_of_order_is_decided_in_this_method": false, "net_moment_μB_per_formula_unit": 2.0, "magnetisation_T": 0.11, "site_moments_μB": {"Ir": 0.77, "O1": 0.06, "O2": 0.11}, "spin_polarisation_at_fermi_level_percent": -100, "whole_band_gap_of_the_insulating_spin_eV": 2.34, "with_spin_orbit": {"sizes_of_spin_moments_μB": {"Ir": 0.66}, "net_spin_moment_μB_per_formula_unit": 1.71}, "without_it_on_the_same_k_points": {"sizes_of_spin_moments_μB": {"Ir": 0.78}, "net_spin_moment_μB_per_formula_unit": 2.0}, "list_of_orders": [{"order": "parallel spins", "energy_meV_per_magnetic_atom": 0}, {"order": "spins opposed in none of the Ir–Ir pairs at 5.44 Å and all at 8.24 Å", "energy_meV_per_magnetic_atom": 0.3}, {"order": "spins opposed in 1/3 of the Ir–Ir pairs at 5.44 Å and none at 8.24 Å", "energy_meV_per_magnetic_atom": 28}, {"order": "spins opposed in 2/3 of the Ir–Ir pairs at 5.44 Å and all at 8.24 Å", "energy_meV_per_magnetic_atom": 52}]}, "structure": {"cell": {"a": 5.436, "c": 8.242}, "sites": [["Cs", "1a", 0, 0, 0], ["Ir", "1b", 0, 0, 0.5], ["V", "2d", "1/3", "2/3", 0.2984], ["O", "2d", "1/3", "2/3", 0.1018], ["O", "6g", 0.0969, 0.3225, 0.3635]], "relaxed_in": "r²SCAN", "starting_structure": "a calculated one from the Alexandria database"}, "ground_state": {"method": "r²SCAN", "program": "The DFT code, and the DFT code for spin–orbit coupling, in r²SCAN's locally collinear form", "energy_above_hull_meV_per_atom": 54}, "notes_on_the_results": {"notes": ["By their coarse meshes of k-points, the list's energies can be several meV off.", "The polarisation is averaged over about 0.1 eV, and is negative since it favours the minority spin.", "The magnetic order is undecided, since the lowest states are too close to rank with confidence. One of them has opposed spins and no net moment, and the values are for another.", "No state is clearly lower than this one, of those found from 11 collinear starts. The list's distances and energies, per Ir, are from rougher runs with fewer k-points, on the structure relaxed from parallel spins. With the full k-points, and relaxed only where that promised a gain, the best other state lies 0.2 meV per Ir lower. That is so slight that parallel spins are shown by convention. The list leaves out further states, from +52 up.", "The Ir ions lie on a symmetry axis and, by a rough count from the net moment, may have their d level partly filled, and no run started from a Jahn–Teller distortion that alternates from ion to ion. So r²SCAN could have missed a gap that needs such a distortion, or an order of the orbitals or charges.", "It is a half-metal, with its gap in the majority spin.", "The run with the coupling was started afresh, and also from larger moments. The starts ended within 0.1 meV per atom of each other, and the first is given.", "With spin–orbit coupling, Ir's spin density can point many ways within each atom, and r²SCAN has no unique form for that. The run with it takes the locally collinear form, which follows the spin's direction at each point. The gap and Ir's spin can depend strongly on that choice, and on the code. The projected form, which is the DFT code's default and takes only the spin along one axis, tends to give narrower gaps, and the multicollinear form wider ones. None is known to be the most accurate.", "The integral of the spin density's size, whatever its direction, is 1.90 μB per formula unit with the coupling and 2.25 without it."]}}